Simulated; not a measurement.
{"title": "N₂(g) → N₂*, at two neighbouring top atoms (bare C and bare C) on otherwise H-covered 4H-SiC(000-1)", "sort": "addition to dangling bonds", "process": "epitaxy on 4H-SiC from the vapour, or its doping, pretreatment or contamination", "equation": "N₂(g) → N₂*", "surface": "H-covered 4H-SiC(000-1): the face that ends in C. Each dangling bond bears H, except at the reacting site. The site is two neighbouring top atoms (C and C), which are bare. What it costs to uncover a site isn't counted. In the equation, * marks a group on the surface.", "molecules": ["nitrogen"], "series": [{"series": "addition to dangling bonds, as the reaction changes (crystal: 4H-SiC; face: (000-1); cover of the other sites: H; at two neighbouring top atoms (bare C and bare C))", "what_changes": "the reaction", "here": "N₂(g) → N₂*"}, {"series": "addition to dangling bonds, as the face changes (reaction: N₂(g) → N₂*; crystal: 4H-SiC; cover of the other sites: H)", "what_changes": "the face", "here": "(000-1), at two neighbouring top atoms (bare C and bare C)"}], "method": {"slab": "The slab has 8 atomic layers, and was built at the bulk's r²SCAN+rVV10 lattice constants. Its lowest two layers are held, as is the underside's ending of H. The top's reconstruction and cover were chosen, and weren't tested against others. For this record DFT relaxed all but the 36 held atoms of the slab's 118 (Si₄₈C₄₈H₂₂), in a periodic cell of 10.65 by 10.65 Å at 120° (0.98 nm²) that is 25 Å high.", "dft": "Plane-wave PAW DFT in our DFT code, with a cutoff of 510 eV (around which the plane waves fade out), a 2×2 mesh of k-points shifted from Γ by 0.5 and 0.5 of a step, Gaussian smearing of 0.02 eV and a dipole correction. Each gas is one molecule in a box, at the same cutoff. Structures were converged on r²SCAN+rVV10's own forces, to 0.03 eV/Å unless a doubt says otherwise, by our optimiser, in which a learned potential only chooses the next point. Each energy is then a single point with a search for lower electronic states, magnetic ones included. The values in HSE06-D3(BJ), rev-vdW-DF2, RPBE and ωB97M-V are such single points on r²SCAN+rVV10's structures, and not those methods' own minima or saddles. RPBE has no dispersion term, so can put a state that dispersion binds, as it does a large adsorbed molecule, far too high.", "search": "Paths were searched with the potential PET-MAD (PET-MAD-S 1.6, learned from r²SCAN without spin), with D3(BJ) added. From 1 choice of reacting atoms it relaxed 95 poses with the bonds half made, tried to climb from 1 of them to saddles, and drove the bonds from 10 other starts, and found 10 paths, repeats included. 4 of the lowest paths were then tried in DFT. The record gives one that runs downhill from the gas if there is one, and otherwise the lowest, preferring those without side reactions. Each saddle has a negative curvature in DFT, and was followed down on both sides. A lower path, or another reaction altogether, may exist. Any barrier between the gas and the path's start wasn't searched for in DFT.", "zero_point_terms": "They are harmonic, from the vibrations of 9 atoms at and around the reacting bonds, with all the others held. Each is for r²SCAN+rVV10's own states, and needn't suit a method whose value is between others.", "warnings": "The optimiser's points go through the program's interface for dynamics, which can warn of a trajectory's energy whenever the search jumps to an unrelated structure. A real change of electronic state at a given structure shows against its single point, and is then listed as a doubt."}, "known_errors": ["This sort of step missed our check against measurements. Against the measured activation energy of acetylene's sticking on Si(001), with zero-point terms added and the lowest of our mechanisms, r²SCAN+rVV10 was 0.50 eV too low (311% of its size). On the same structures the error was 0.48 eV (302%) in HSE06-D3(BJ), 0.41 eV (255%) in rev-vdW-DF2, 0.01 eV (6%) in RPBE. An apparent activation energy of sticking is only a rough measure of the saddle's energy from the gas.", "In 94 random steps of this kind, a second search with two to four times the tries found a path more than 0.1 eV lower, or one with no barrier, in 6, where barriers averaged 1.0 eV. Six slower ones hadn't ended, and neither search can find a mechanism that wasn't among its routes.", "On our structures, mostly of non-metals, VASP's single points repeated 133 of r²SCAN+rVV10's barriers to 0.008 eV on average (1% of their mean size), and 159 reaction energies to 0.012 eV (1%). A finer k-mesh moved such values by under 0.01 eV on average (under 1%), and by 0.17 eV at most.", "Energies are electronic ones, extrapolated to no smearing, with no zero-point, thermal or entropy terms and no spin–orbit coupling. They hold for this slab and coverage, and the slab's size wasn't varied for this case."], "doubts": ["Some of these results are doubtful; see the notes after them."], "reacting_bonds": {"site_and_mechanism": "one N atom bonds to each site", "bonds_to_form": ["N119–C6", "N120–C1"]}, "outcome": "Two saddles were found on the path.", "values": [{"quantity": "barrier", "definition": "The energy of saddle 1 less that of the path's start. It's the path's largest rise from a minimum to a later saddle.", "eV": {"r²SCAN+rVV10": 0.63, "HSE06-D3(BJ)": 0.72, "rev-vdW-DF2": 0.43, "RPBE": 0.76, "ωB97M-V": 0.86}, "agreement": "The slab's 4 methods with dispersion span 0.43 eV, or 68% of r²SCAN+rVV10's value.", "zero_point_term_to_add_eV": {"r²SCAN+rVV10": 0.0}}, {"quantity": "saddle's energy from the gas", "definition": "The energy of saddle 1 less that of the reactants apart. It's negative where the saddle lies below the gas's level.", "eV": {"r²SCAN+rVV10": 0.51, "HSE06-D3(BJ)": 0.57, "rev-vdW-DF2": 0.32, "RPBE": 0.84, "ωB97M-V": 0.73}, "agreement": "The slab's 4 methods with dispersion agree on the sign, and span 0.41 eV, or 80% of r²SCAN+rVV10's value. RPBE, without dispersion, has the same sign as r²SCAN+rVV10.", "zero_point_term_to_add_eV": {"r²SCAN+rVV10": 0.01}}, {"quantity": "reverse barrier", "definition": "The energy of saddle 1 less that of intermediate 1. It's the largest such rise on the way back from the path's end.", "eV": {"r²SCAN+rVV10": 0.66, "HSE06-D3(BJ)": 0.75, "rev-vdW-DF2": 0.75, "RPBE": 0.75, "ωB97M-V": 0.74}, "agreement": "The slab's 4 methods with dispersion span 0.09 eV, or 14% of r²SCAN+rVV10's value.", "zero_point_term_to_add_eV": {"r²SCAN+rVV10": -0.1}}, {"quantity": "largest rise", "definition": "Each method's own largest rise from one state to a later one, between the reactants and the products, among the states that it calculated. In r²SCAN+rVV10 it's from the path's start to saddle 1.", "eV": {"r²SCAN+rVV10": 0.63, "HSE06-D3(BJ)": 0.72, "rev-vdW-DF2": 0.43, "RPBE": 0.84, "ωB97M-V": 0.86}, "agreement": "The slab's 4 methods with dispersion span 0.43 eV, or 68% of r²SCAN+rVV10's value.", "zero_point_term_to_add_eV": {"r²SCAN+rVV10": 0.0}}, {"quantity": "adsorption energy", "definition": "The energy of the path's start less that of the reactants apart. It's negative where the gas binds, before it reacts. Only places near the reacting sites were searched.", "eV": {"r²SCAN+rVV10": -0.12, "HSE06-D3(BJ)": -0.15, "rev-vdW-DF2": -0.11, "RPBE": 0.08, "ωB97M-V": -0.13}, "agreement": "The slab's 4 methods with dispersion agree on the sign, and span 0.04 eV, or 33% of r²SCAN+rVV10's value. RPBE, without dispersion, has the opposite sign to r²SCAN+rVV10.", "zero_point_term_to_add_eV": {"r²SCAN+rVV10": 0.01}}, {"quantity": "reaction energy", "definition": "The energy of the path's end less that of the reactants apart. It's negative where the step releases energy. The product is the minimum in which this path ends, and may not be the lowest.", "eV": {"r²SCAN+rVV10": 0.11, "HSE06-D3(BJ)": -0.02, "rev-vdW-DF2": -0.28, "RPBE": 0.36, "ωB97M-V": 0.09}, "agreement": "The slab's 4 methods with dispersion disagree on the sign, and span 0.39 eV, or 355% of r²SCAN+rVV10's value. RPBE, without dispersion, has the same sign as r²SCAN+rVV10.", "zero_point_term_to_add_eV": {"r²SCAN+rVV10": 0.09}}], "rate_constants": {"about": "log₁₀ of rates in s⁻¹ over one saddle at one site, by harmonic transition-state theory. Each takes its method's energies, and r²SCAN+rVV10's quantum vibrations of the atoms that the zero-point terms cover, with those under 50 cm⁻¹ raised to that. The spread is that of the methods with dispersion. It isn't the whole error, since tunnelling, other paths, anharmonic motion and the other atoms' entropy are left out. None is given where a barrier is too low for the theory, or from a molecule that the method binds by under 3kT. They haven't been checked against measurements, and aren't rates of growth or etching.", "tables": [{"of": "From the gas over saddle 1. It's for a free site and an ideal gas at 1 Torr, and holds while adsorbed molecules mostly desorb again. None is given where they would mostly fill the site.", "rates": [{"celsius": 1100, "log10_per_second": {"r²SCAN+rVV10": 1.3, "HSE06-D3(BJ)": 1.1, "rev-vdW-DF2": 2.1, "RPBE": 0.1, "ωB97M-V": 0.5}, "spread_in_decades": 1.6}, {"celsius": 1350, "log10_per_second": {"r²SCAN+rVV10": 1.7, "HSE06-D3(BJ)": 1.5, "rev-vdW-DF2": 2.3, "RPBE": 0.7, "ωB97M-V": 1.0}, "spread_in_decades": 1.3}, {"celsius": 1600, "log10_per_second": {"r²SCAN+rVV10": 2.0, "HSE06-D3(BJ)": 1.9, "rev-vdW-DF2": 2.6, "RPBE": 1.1, "ωB97M-V": 1.4}, "spread_in_decades": 1.2}]}, {"of": "Backwards from intermediate 1 over saddle 1.", "rates": [{"celsius": 1100, "log10_per_second": {"r²SCAN+rVV10": 11.6, "HSE06-D3(BJ)": 11.3, "rev-vdW-DF2": 11.3, "RPBE": 11.3, "ωB97M-V": 11.3}, "spread_in_decades": 0.3}, {"celsius": 1350, "log10_per_second": {"r²SCAN+rVV10": 12.0, "HSE06-D3(BJ)": 11.7, "rev-vdW-DF2": 11.7, "RPBE": 11.7, "ωB97M-V": 11.7}, "spread_in_decades": 0.3}, {"celsius": 1600, "log10_per_second": {"r²SCAN+rVV10": 12.2, "HSE06-D3(BJ)": 12.0, "rev-vdW-DF2": 12.0, "RPBE": 12.0, "ωB97M-V": 12.0}, "spread_in_decades": 0.2}]}]}, "states": {"about": "All of these are r²SCAN+rVV10's, unless a key names another method. An atom's number is its place in the cell, and a bonded neighbour is any atom within about 1.3 times the sum of the covalent radii, which at a saddle can be a mere contact. Energies count from the surface before the step, with any arriving gas far away. An imaginary wavenumber is from DFT's curvature along a direction that the optimiser's model gave, so its size is a lower limit. Stiff vibrations are the harmonic ones above 1300 cm⁻¹, of the atoms around the reacting bonds alone. Atoms' moments are Hirshfeld's. A slab's gap and edges are those of the whole thin slab at its k-points, surface states and underside included, so they aren't the material's own. Those points omit Γ, so they can overstate even the slab's gap, and serve only to compare states. Where a molecule has no bound empty level, its LUMO is a state of its box. The dipole is the whole cell's, and is positive where its positive end is on top.", "in_order": [{"state": "the surface before the step", "is": "a minimum", "bonded_neighbours_Å": {"C1": "Si16 1.84, Si23 1.84, Si13 1.84", "C6": "Si16 1.84, Si20 1.84, Si17 1.84"}, "bader_charges_e": {"C1": -2.32, "C6": -2.32}, "moments_muB": {"cell": 2.0, "C1": 0.59, "C6": 0.59, "Si16": 0.11}, "gap_eV": {"r²SCAN+rVV10": 1.25, "HSE06-D3(BJ)": 1.89}, "band_edges_from_the_vacuum_eV": {"r²SCAN+rVV10": {"highest_filled": -4.38, "lowest_empty": -3.13}, "HSE06-D3(BJ)": {"highest_filled": -4.74, "lowest_empty": -2.85}}, "dipole_e_Å": 1.0}, {"state": "the arriving gas", "is": "a molecule of N₂", "stiff_vibrations_per_cm": [2432], "bonded_neighbours_Å": {"N119": "N120 1.09", "N120": "N119 1.09"}, "bader_charges_e": {"N119": 0.0, "N120": 0.0}, "homo_lumo_gap_eV": {"r²SCAN+rVV10": 9.16, "HSE06-D3(BJ)": 10.84}}, {"state": "the path's start", "is": "a minimum", "energy_eV": -0.12, "lengths_Å": {"N119–C6": 3.35, "N120–C1": 3.25}, "stiff_vibrations_per_cm": [2415], "bonded_neighbours_Å": {"C1": "Si16 1.84, Si23 1.84, Si13 1.84", "C6": "Si16 1.84, Si20 1.84, Si17 1.84", "N119": "N120 1.09", "N120": "N119 1.09"}, "bader_charges_e": {"C1": -2.31, "C6": -2.31, "N119": -0.01, "N120": -0.01, "sum over the atoms from the gas": -0.02}, "moments_muB": {"cell": 2.0, "C1": 0.59, "C6": 0.59}, "gap_eV": {"r²SCAN+rVV10": 1.29, "HSE06-D3(BJ)": 1.95}, "dipole_e_Å": 0.98}, {"state": "saddle 1", "is": "a saddle", "energy_eV": 0.51, "lengths_Å": {"N119–C6": 3.08, "N120–C1": 1.77}, "imaginary_wavenumber_per_cm": 408, "stiff_vibrations_per_cm": [1939], "bonded_neighbours_Å": {"C1": "N120 1.77, Si16 1.87, Si23 1.87, Si13 1.88", "C6": "Si16 1.83, Si17 1.84, Si20 1.84", "N119": "N120 1.14", "N120": "N119 1.14, C1 1.77"}, "bader_charges_e": {"C1": -2.0, "C6": -2.34, "N119": -0.07, "N120": -0.18, "sum over the atoms from the gas": -0.25}, "moments_muB": {"cell": 0.0, "C6": 0.53, "N119": -0.35, "C1": -0.26, "N120": -0.14}, "gap_eV": {"r²SCAN+rVV10": 1.21, "HSE06-D3(BJ)": 1.85}, "dipole_e_Å": 0.78}, {"state": "intermediate 1", "is": "a minimum", "energy_eV": -0.15, "lengths_Å": {"N119–C6": 3.93, "N120–C1": 1.32}, "stiff_vibrations_per_cm": [2194], "bonded_neighbours_Å": {"C1": "N120 1.32, Si23 1.96, Si13 1.97, Si16 2.01", "C6": "Si16 1.78, Si17 1.81, Si20 1.81", "N119": "N120 1.12", "N120": "N119 1.12, C1 1.32"}, "bader_charges_e": {"C1": -1.1, "C6": -2.82, "N119": 0.15, "N120": -0.6, "sum over the atoms from the gas": -0.46}, "gap_eV": {"r²SCAN+rVV10": 1.76, "HSE06-D3(BJ)": 2.48}, "dipole_e_Å": 0.83}, {"state": "saddle 2", "is": "a saddle", "energy_eV": 0.27, "lengths_Å": {"N119–C6": 2.36, "N120–C1": 1.44}, "imaginary_wavenumber_per_cm": 28, "stiff_vibrations_per_cm": [1806], "bonded_neighbours_Å": {"C1": "N120 1.44, Si23 1.92, Si16 1.92, Si13 1.93", "C6": "Si16 1.81, Si17 1.84, Si20 1.85", "N119": "N120 1.17", "N120": "N119 1.17, C1 1.44"}, "bader_charges_e": {"C1": -1.54, "C6": -2.47, "N119": -0.02, "N120": -0.43, "sum over the atoms from the gas": -0.45}, "gap_eV": {"r²SCAN+rVV10": 2.09, "HSE06-D3(BJ)": 2.73}, "dipole_e_Å": 0.82}, {"state": "the path's end", "is": "a minimum", "energy_eV": 0.11, "lengths_Å": {"N119–C6": 1.55, "N120–C1": 1.55}, "stiff_vibrations_per_cm": [1384], "bonded_neighbours_Å": {"C1": "N120 1.55, Si16 1.85, Si13 1.90, Si23 1.93", "C6": "N119 1.55, Si16 1.85, Si17 1.90, Si20 1.93", "N119": "N120 1.26, C6 1.55", "N120": "N119 1.26, C1 1.55"}, "bader_charges_e": {"C1": -1.89, "C6": -1.89, "N119": -0.31, "N120": -0.32, "sum over the atoms from the gas": -0.63}, "gap_eV": {"r²SCAN+rVV10": 2.61, "HSE06-D3(BJ)": 3.58}, "dipole_e_Å": 0.66}]}, "structures": {"about": "Positions in Å of the reacting groups and the atoms that hold them, with the vacuum along +z. The slab is periodic in its plane, so two bonded atoms may be printed a cell apart. The minima and saddles are r²SCAN+rVV10's.", "the path's start": "C1 3.55 -0.01 15.49; C6 3.55 3.08 15.49; Si13 1.76 0.00 15.05; Si16 4.45 1.54 15.06; Si17 1.76 3.07 15.05; Si20 4.45 4.63 15.05; Si23 4.45 -1.55 15.05; N119 3.38 2.00 18.66; N120 3.35 0.90 18.61", "saddle 1": "C1 3.56 0.00 15.57; C6 3.55 3.07 15.50; Si13 1.75 0.00 15.03; Si16 4.46 1.56 15.04; Si17 1.77 3.07 15.06; Si20 4.44 4.62 15.06; Si23 4.45 -1.56 15.04; N119 3.51 1.10 17.88; N120 3.50 0.10 17.34", "saddle 2": "C1 3.56 0.07 15.63; C6 3.56 3.02 15.62; Si13 1.73 0.01 15.01; Si16 4.47 1.61 14.94; Si17 1.80 3.06 15.06; Si20 4.43 4.57 15.12; Si23 4.45 -1.55 15.08; N119 3.46 1.56 17.48; N120 3.49 0.49 17.00", "the path's end": "C1 3.55 0.17 15.65; C6 3.55 2.90 15.65; Si13 1.76 0.02 15.03; Si16 4.50 1.54 14.84; Si17 1.76 3.05 15.03; Si20 4.42 4.56 15.15; Si23 4.42 -1.48 15.15; N119 3.47 2.16 17.01; N120 3.47 0.91 17.01"}, "notes_on_the_results": {"doubts": ["The total spin changes between the path's start and saddle 1. The crossing between the spin states wasn't calculated, and may lie higher or slow the step.", "The program warned of the electronic state or energy of saddle 1 (changed order)."]}, "run_times": ["relaxations with the learned potential PET-MAD and D3(BJ) (118 atoms): 44 s on 8 vCPUs (AMD EPYC).", "r²SCAN+rVV10 relaxation in our DFT code, with the learned potential PET-MAD choosing the steps, 7 runs (118 to 120 atoms): 58 to 169 s each on 16 vCPUs (AMD EPYC, Intel Xeon).", "r²SCAN+rVV10 single point in our DFT code, with a search for lower electronic states, 12 runs (118 to 120 atoms): 77 to 290 s each on 16 vCPUs (AMD EPYC, Intel Xeon).", "search for the step's paths with the learned potential PET-MAD and D3(BJ) (120 atoms): 579 s on 16 vCPUs (Intel Xeon).", "r²SCAN+rVV10 relaxation of a molecule in our DFT code, with the learned potential PET-MAD choosing the steps (2 atoms): 23 s on 8 vCPUs (AMD EPYC).", "r²SCAN+rVV10 single point of a molecule in our DFT code, with a search for lower electronic states (2 atoms): 21 s on 8 vCPUs (AMD EPYC).", "r²SCAN+rVV10 search for saddles and their ends in our DFT code, with the learned potential PET-MAD choosing the steps (120 atoms): 2,244 s on 16 vCPUs (AMD EPYC).", "rev-vdW-DF2 single point of a molecule in our DFT code, with a search for lower electronic states (2 atoms): 19 s on 8 vCPUs (AMD EPYC).", "RPBE single point of a molecule in our DFT code, with a search for lower electronic states (2 atoms): 11 s on 8 vCPUs (AMD EPYC).", "HSE06-D3(BJ) single point of a molecule in our DFT code, with a search for lower electronic states (2 atoms): 18 s on 8 vCPUs (AMD EPYC).", "ωB97M-V single point of a molecule in our DFT code, with a search for lower electronic states (2 atoms): 45 s on 8 vCPUs (AMD EPYC).", "rev-vdW-DF2 single point in our DFT code, with a search for lower electronic states (118 atoms): 137 s on 16 vCPUs (AMD EPYC).", "RPBE single point in our DFT code, with a search for lower electronic states (118 atoms): 194 s on 16 vCPUs (Intel Xeon).", "HSE06-D3(BJ) single point in our DFT code, with a search for lower electronic states (118 atoms): 16 s on one H200.", "ωB97M-V single point in our DFT code, with a search for lower electronic states (118 atoms): 40 s on one H200.", "rev-vdW-DF2 single points on 5 structures in our DFT code, with a search for lower electronic states (120 atoms): 379 s on 16 vCPUs (AMD EPYC).", "RPBE single points on 5 structures in our DFT code, with a search for lower electronic states (120 atoms): 382 s on 16 vCPUs (Intel Xeon).", "HSE06-D3(BJ) single points on 5 structures in our DFT code, with a search for lower electronic states (120 atoms): 2,901 s on 16 vCPUs (Intel Xeon).", "ωB97M-V single points on 5 structures in our DFT code, with a search for lower electronic states (120 atoms): 11,758 s on 16 vCPUs (AMD EPYC).", "r²SCAN+rVV10 force constants by finite differences in our DFT code, 6 runs (118 to 120 atoms): 352 to 1,677 s each on 16 vCPUs (AMD EPYC, AMD EPYC 9755, Intel Xeon).", "r²SCAN+rVV10 force constants by finite differences in our DFT code (2 atoms): 45 s on 8 vCPUs (AMD EPYC)."]}